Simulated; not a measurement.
{"formula": "Mg2PN3", "space_group": "Cmc2_1", "property": "point defect", "of": {"defect": "Si on N's site", "site": ["N", "8b", 0.1405, 0.1968, 0.5498]}, "method": {"name": "r²SCAN supercell at one k-point, searched from several starting structures in PBEsol, corrected for its size, and set against HSE06's band edges", "program": "VASP 6.6.1, with our DFT code for the band edges and the permittivity, and pydefect 0.10.1 for the correction", "known_error": "Twenty-four acceptors' levels were 0.26 eV from measured ones on average, and mostly too deep; formation energies were 0.5 eV off for Schottky and Frenkel pairs, nearly all in halides, and a like calculation of neutral oxygen vacancies was 0.8 eV off."}, "notes": ["N₂ is taken as no richer than at 1000 K and 1 bar, and all else is at 0 K.", "The remaining notes are on the crystal's structure and ground state.", "The gap in r²SCAN is typically 20 to 30% too narrow, by our tests."], "structure": {"cell": {"a": 9.723, "b": 5.653, "c": 4.708}, "sites": [["Mg", "8b", 0.1633, 0.1662, 0], ["P", "4a", 0, 0.338, 0.478], ["N", "4a", 0, 0.3901, 0.1236], ["N", "8b", 0.1405, 0.1968, 0.5498]], "relaxed_in": "r²SCAN", "starting_structure": "a calculated one from the Materials Project"}, "values": {"host_band_gap_eV": 5.06, "stable_charges": [3, 2, 1, 0, -1], "transition_levels": [{"charges": "+3/+2", "above_valence_band_eV": 0.51, "below_conduction_band_eV": 4.55}, {"charges": "+2/+1", "above_valence_band_eV": 1.26, "below_conduction_band_eV": 3.8}, {"charges": "+1/0", "above_valence_band_eV": 1.49, "below_conduction_band_eV": 3.58}, {"charges": "0/-1", "above_valence_band_eV": 2.56, "below_conduction_band_eV": 2.51}], "formation_energy_with_fermi_level_at_valence_band_top_eV": {"+3": 4.18, "+2": 4.69, "+1": 5.95, "0": 7.43, "-1": 9.99}, "formation_energy_with_fermi_level_in_mid_gap_eV": 7.43, "growth_for_these_energies": {"favours_the_defect": "most", "chemical_potentials_from_elements_at_0_K_eV": {"Si": -1.52, "N": -1.36}, "in_equilibrium_with": ["solid Mg₃P₂ from the Materials Project", "solid MgP₄ from the Materials Project", "solid MgSiN₂ from the Materials Project"]}, "unpaired_electrons": {"+3": 0, "+2": 1, "+1": 0, "0": 1, "-1": 0}, "capture_of_a_carrier": {"charge_before": -1, "captures": "hole", "zero_phonon_line_eV": 2.56, "relaxation_energy_eV": 0.71, "mean_phonon_energy_meV": 74, "huang_rhys_factor": 9.5, "classical_barrier_to_nonradiative_capture_eV": 1.22, "emission_peak_if_radiative_eV": 1.85, "emission_width_at_300_K_eV": 0.57}}, "ground_state": {"method": "r²SCAN", "program": "our DFT code", "energy_above_hull_meV_per_atom": 0, "magnetic_order": "none"}, "notes_on_the_results": {"notes": ["Charges from +3 to −1 were calculated, in a supercell of 72 atoms whose images lie 9.7 Å apart. There, at one mean-value k-point, away from Γ, VASP relaxed 15 defect structures with PBEsol, and then, with r²SCAN, the best at each charge that the defect held. A relaxation stops, often at its first step in the second functional, once it is predicted to gain under 4 meV more in the first or 8 meV in the second, and that gain is counted. One that runs out of steps may have up to 50 meV left. The size correction (after Kumagai and Oba) uses a static permittivity of 7.4 to 12.8 by axis. Of two sites it is on the one that is lowest at a charge of −1, by 0.71 eV in PBEsol. Its other charges were started only there, and on another site its levels may differ.", "Aligned by the mean electrostatic potential, HSE06's valence-band top lies 0.64 eV below r²SCAN's, and its conduction-band bottom 0.12 eV above r²SCAN's, whose gap is 4.30 eV with the supercell's settings. Unless it is said below, a deep level stays put while those edges move, so its depth changes by that edge's shift.", "At a charge of −1, it has 1 P at 2.05 Å and 4 Mg at 2.31 to 2.64 Å, where N had 1 P at 1.62 Å and 4 Mg at 2.07 to 2.60 Å. At a charge of 0, with one unpaired electron and 47% of the atoms' spin on one Si, it has 1 P at 2.09 Å and 4 Mg at 2.35 to 2.74 Å, where N had 1 P at 1.62 Å and 4 Mg at 2.07 to 2.60 Å, and lies 0.3 Å off the site. At a charge of +1, it has 1 N at 2.08 Å, 1 P at 2.19 Å and 3 Mg at 2.34 to 2.48 Å, where N had 1 P at 1.62 Å and 3 Mg at 2.07 to 2.14 Å, and lies 0.7 Å off the site, and 2 Mg atoms have moved 0.6 to 0.8 Å away from the defect's site. At a charge of +2, with one unpaired electron and 48% of the atoms' spin on one Si, it has 1 N at 1.92 Å and 1 P at 2.25 Å, where N had 1 P at 1.62 Å and 3 Mg at 2.07 to 2.14 Å, and lies 0.8 Å off the site, and one Mg atom has moved 0.9 Å away from the defect's site. At a charge of +3, it has 2 N at 1.92 to 2.11 Å and 1 P at 2.29 Å, where N had 1 P at 1.62 Å and 3 Mg at 2.07 to 2.14 Å, and lies 1.0 Å off the site, and one Mg atom has moved 1.3 Å away from the defect's site.", "At a charge of −1 the defect can capture a hole from the valence-band top, which frees 2.56 eV. The atoms then move, by 2.0 amu^½ Å in mass-weighted distance, and give 0.71 eV to phonons, so the emission peaks at 1.85 eV. Of that relaxation, 0.29 eV is the correction for the cell's size, mostly for the ions' polarisation beyond it. The motion and its forces are only those within the cell. By the forces that set off that motion, the phonons' mean energy is 74 meV, and so the Huang–Rhys factor is 9.5. That makes the band 0.54 eV wide at half its height in the cold, and 0.57 eV at 300 K. The two states' parabolas cross 1.2 eV up, which is the classical barrier to capture without light. Any error in HSE06's gap passes into these energies. Stiff modes rule the phonons' mean energy, so the Huang–Rhys factor is a lower bound. In our tests in GaN, this method's emission peaks were 0.15 to 0.9 eV too low.", "The size correction reaches 2.2 eV, so the energy at a charge of +3 is less sure. The level (+3/+2) lies inside r²SCAN's own valence band, and would leave the gap if it moved with that edge to HSE06's. The charge +1 is stable by only 0.11 eV, which is within this method's error, so it may not be stable at all. Only the nearest neighbours are listed, so longer bonds may be left out. HSE06 often makes so wide a gap too narrow, by a few tenths of an eV or, in the widest, by over 2 eV, so levels may lie further from one edge or both than is given, and one just inside the true gap may be missed. The edges' error also passes into the formation energies of charged states, and of those with a shallow or localised carrier."]}, "run_times": {"this_property": ["Our DFT code, r²SCAN single point (12 atoms, 72 k-points): 4 s on 4 vCPUs (AMD EPYC).", "Our DFT code, HSE06 single point with band energies (12 atoms, 48 k-points, bands at 5 k-points): 20 s on 16 vCPUs (AMD EPYC).", "Our DFT code, r²SCAN single point with band energies (12 atoms, 126 k-points, bands at 4 k-points): 8 s on 4 vCPUs (AMD EPYC).", "Our DFT code, r²SCAN DFPT Γ-point phonons, permittivity and Born charges with their ground state (12 atoms, 72 k-points, further k-points of its own for the field's response): 19 s on 16 vCPUs (Intel Xeon).", "pydefect, finite-size charge corrections, 17 runs: 2 to 3 s each on 4 vCPUs (AMD EPYC), summing to 35 s.", "Its runs, timed or not, include those on the perfect crystal, and any on an element, but not those behind its hull of competing phases."]}}